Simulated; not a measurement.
{"film": "amorphous In–Ga–Zn oxide (In:Ga:Zn = 5:1:3)", "defect": "an oxygen vacancy", "method": "Plane-wave PAW DFT in VASP 6.6.1, with the potentials In_d, Ga_d_GW, Zn, O and H, at 450 eV, in a periodic amorphous cell of about 72 metal atoms, made self-consistent at the one k-point (¼, ¼, ¼). Each run begins with a rough one in PBEsol, which in a charged cell gives a BRMIX warning, as it starts from neutral atoms. Every run is a single point at a structure that r²SCAN relaxed in our DFT code, in a cell that a learned potential had quenched. A defect's structure is a minimum from a search about one site. It needn't be the lowest there, nor its charge the stable one. The cell has one defect for about 100 O, and a uniform background cancels any charge. Its O are matched to the perfect film's by the least movement, which also names any vacant site, and a distance from the defect is from the nearest of that site and its H. The O K edge is the absorption of X-rays by one O's 1s electron, in the dipole approximation, as the mean of three polarisations. The cell is made self-consistent, without spin, with a whole 1s electron or half of one taken from that O and from the cell, in the meta-GGA r²SCAN or LAK. With that density held, the empty levels are found at four special k-points. A line's energy is its level, plus the cost in total energy of the whole hole in the same functional, plus one constant for each method, which puts crystalline ZnO's highest peak at 537.6 eV, the median of seven published spectra, which span 1.1 eV. Lines are Gaussians, 1 eV wide at half height, and there are no vibrations or excitations of a second electron. Everything is for 528 to 548 eV. The edge is where the cross-section first reaches 0.25 Mb, the mean energy is weighted by it, and a peak is a maximum that stands out by 3% of the highest. An initial-state shift is the depth of r²SCAN's 1s level with no hole, less the mean in the perfect cell. For that, the levels of the half of the atoms that lie furthest from the defect are aligned with the perfect cell's. The O is the hydroxyl's, or at a vacancy the one within 4 Å whose level the vacancy changes most, up or down. It's compared with the O at the same site of the perfect film. A film's spectrum would be the mean over all its O. In, Ga and Zn count as bonded to O within 2.65, 2.35 and 2.5 Å, and to H within 2.45, 2.2 and 2.25, and H to O within 1.3.", "film's_making": "The film is modelled by 6 cubic, periodic and stoichiometric cells of 168 atoms, with no surface and no hydrogen of their own. A learned potential cooled each from a melt, at 10 K/ps from 1,900 to 700 K, at no pressure. 2 more of this film's cells were dropped for beginning to crystallise. r²SCAN relaxed the cells to zero pressure, though a cube keeps a shear stress of about 1 GPa, and aged them: it put a vacancy (neutral, and +2) or a proton at each O, or a hydride beside each metal atom, relaxed, undid that and relaxed again, and kept any form that was over 0.04 eV lower with no O–O or metal–metal bond. A wider search can still find lower ones. A sputtered or ALD film isn't made so, and its structure may differ.", "known_errors": "At three sites in r²SCAN with a whole hole, a 3×3×3 mesh in place of the four k-points changed the cross-section by 1% on average, and moved the edge and peaks by at most 0.1 eV, though a faint peak can come or go. No larger cell was tried, and no second code has repeated a spectrum.", "lab_check": "Six measured peaks of crystalline β-Ga₂O₃, In₂O₃ and Mg(OH)₂ were compared with our nearest ones. On the scale that we had fixed beforehand, from the highest peaks of ZnO and MgO, r²SCAN's with a whole hole were 1.0 eV off on average, or 30% of the peaks' spacing, which misses our bar of 15%. That matched different peaks of MgO, so after seeing the spectra we set the scale here on ZnO alone. On it the miss is 0.5 eV (15%) with a whole hole in either functional, which is no fresh test. Half a hole does as well on the oxides, but gives no separate first peak in the hydroxide. The heights weren't checked, and we found no measured spectrum of a film like these or of a defect.", "series": "O K edges: oxygen vacancies in amorphous In–Ga–Zn oxide (In:Ga:Zn = 5:1:3)", "cell": {"name": "cell 6, site 78", "atoms_with_no_defect": "In40 Ga8 Zn24 O96", "side_Å": 12.89, "film's_density_g/cm³": 6.31}, "charge": "0", "metals_about_the_vacant_site_in_the_perfect_film": "In3Zn", "atoms_within_4_Å_of_the_defect_or_described_below,_by_their_numbers_in_this_cell,_xyz_in_Å": "the vacant site: 0.00 0.00 0.00; Zn 67: 0.98 1.37 0.17; In 7: -0.66 -0.01 1.89; In 11: -1.67 0.38 -1.33; O 156: -0.12 -2.31 1.01; O 143: -2.48 -0.10 0.59; In 18: 0.09 -2.59 -1.16; O 107: 1.78 -1.56 -1.68; Zn 71: 2.80 -0.97 -0.26; O 150: -1.29 2.47 -1.06; O 166: 2.85 0.79 0.74; O 165: 0.02 0.41 -3.03; O 81: -1.60 -1.65 -2.07; O 83: 1.55 2.38 -1.48; O 106: 1.14 0.44 3.14; O 160: 0.58 3.16 1.01; Zn 61: 0.02 2.30 -2.66; O 99: -1.79 1.85 2.46; Ga 46: 2.70 -0.06 2.41; O 146: 2.83 -1.78 1.60; In 31: -1.59 3.40 0.81; O 123: -1.53 -1.27 3.41", "about_this_form": ["In r²SCAN this form's highest filled level lies over the conduction edge or within 0.3 eV of it, so in a larger cell the band may take its electrons."], "O": "atom 165", "is": "the most changed O within 4 Å", "neighbours_(and_how_many_O_each_metal_has)": "Zn at 1.93 Å (4 O), Zn at 1.97 Å (4 O), Zn at 1.98 Å (4 O), In at 2.40 Å (5 O)", "from_the_defect_Å": 3.06, "in_the_perfect_film": "Zn at 1.90 Å (4 O), Zn at 1.94 Å (4 O), Zn at 1.95 Å (4 O), In at 2.64 Å (6 O)", "moved_from_there_Å": 0.13, "initial-state_shift_in_r²SCAN_eV": -0.29, "of_which_the_change_from_the_perfect_film_eV": 0.27, "absorption_in_the_perfect_film": {"cross-section_in_Mb_at_every_0.5_eV_from_528_eV": {"r²SCAN, whole hole": "0.00 0.00 0.00 0.00 0.01 0.04 0.09 0.17 0.31 0.53 0.85 1.12 1.03 0.85 0.71 0.70 0.78 0.86 0.82 0.66 0.54 0.52 0.53 0.49 0.43 0.41 0.43 0.45 0.44 0.43 0.40 0.36 0.35 0.35 0.37 0.42 0.42 0.40 0.40 0.40 0.40", "r²SCAN, half a hole": "0.00 0.00 0.00 0.02 0.05 0.08 0.12 0.19 0.30 0.48 0.79 0.99 0.96 0.85 0.87 0.99 1.03 1.05 0.95 0.78 0.71 0.71 0.67 0.58 0.53 0.54 0.56 0.55 0.54 0.50 0.45 0.42 0.40 0.40 0.47 0.49 0.46 0.46 0.45 0.44 0.46", "LAK, whole hole": "0.00 0.00 0.00 0.00 0.02 0.05 0.10 0.19 0.34 0.57 0.90 1.12 1.00 0.81 0.67 0.66 0.73 0.82 0.78 0.63 0.52 0.51 0.52 0.48 0.42 0.39 0.41 0.43 0.42 0.41 0.38 0.34 0.34 0.34 0.36 0.41 0.41 0.38 0.39 0.39 0.39"}, "peaks_in_eV_(and_Mb)": {"r²SCAN, whole hole": "533.6 (1.13), 536.6 (0.87), 541.4 (0.45)", "r²SCAN, half a hole": "533.6 (1.00), 536.4 (1.05), 545.3 (0.49)", "LAK, whole hole": "533.5 (1.12), 536.6 (0.83), 541.4 (0.43), 545.7 (0.42)"}, "edge_eV": {"r²SCAN, whole hole": 531.83, "r²SCAN, half a hole": 531.8, "LAK, whole hole": 531.75}, "mean_energy_eV": {"r²SCAN, whole hole": 538.5, "r²SCAN, half a hole": 538.67, "LAK, whole hole": 538.42}}, "absorption_with_the_defect": {"cross-section_in_Mb_at_every_0.5_eV_from_528_eV": {"r²SCAN, whole hole": "0.00 0.00 0.00 0.00 0.02 0.05 0.09 0.23 0.51 0.78 0.86 0.84 0.82 0.77 0.71 0.72 0.72 0.75 0.75 0.66 0.58 0.55 0.59 0.60 0.55 0.52 0.49 0.48 0.47 0.45 0.41 0.36 0.34 0.35 0.36 0.39 0.40 0.39 0.38 0.37 0.37", "r²SCAN, half a hole": "0.00 0.00 0.01 0.03 0.05 0.08 0.16 0.33 0.54 0.74 0.85 0.83 0.80 0.74 0.79 0.95 0.98 0.94 0.85 0.76 0.70 0.72 0.74 0.69 0.66 0.64 0.63 0.60 0.58 0.54 0.46 0.42 0.41 0.41 0.45 0.47 0.45 0.44 0.43 0.42 0.42", "LAK, whole hole": "0.00 0.00 0.00 0.01 0.03 0.06 0.11 0.26 0.56 0.81 0.86 0.82 0.80 0.74 0.68 0.69 0.66 0.71 0.71 0.63 0.56 0.53 0.58 0.59 0.53 0.50 0.47 0.47 0.45 0.43 0.39 0.34 0.33 0.34 0.35 0.38 0.39 0.37 0.37 0.36 0.36"}, "peaks_in_eV_(and_Mb)": {"r²SCAN, whole hole": "533.0 (0.86), 536.8 (0.76), 539.3 (0.61), 545.8 (0.40)", "r²SCAN, half a hole": "533.0 (0.85), 535.8 (0.98), 538.9 (0.75), 545.4 (0.47)", "LAK, whole hole": "532.8 (0.86), 536.7 (0.72), 539.3 (0.60), 545.8 (0.40)"}, "edge_eV": {"r²SCAN, whole hole": 531.55, "r²SCAN, half a hole": 531.29, "LAK, whole hole": 531.48}, "mean_energy_eV": {"r²SCAN, whole hole": 538.47, "r²SCAN, half a hole": 538.59, "LAK, whole hole": 538.41}}, "change_from_the_perfect_film_eV": {"edge": {"r²SCAN, whole hole": -0.28, "r²SCAN, half a hole": -0.51, "LAK, whole hole": -0.27}, "mean energy": {"r²SCAN, whole hole": -0.03, "r²SCAN, half a hole": -0.08, "LAK, whole hole": -0.01}}, "run_times": ["r²SCAN ground state, with core levels and field gradients, in VASP, 2 runs (167 to 168 atoms): 609 to 766 s each on 16 vCPUs (AMD EPYC).", "r²SCAN single point with a core hole, and its absorption at that density, in VASP, 2 runs (167 to 168 atoms): 1,891 to 2,259 s each on 16 vCPUs (AMD EPYC, Intel Xeon).", "r²SCAN single point with half a core hole, and its absorption at that density, in VASP, 2 runs (167 to 168 atoms): 2,757 to 3,224 s each on 16 vCPUs (AMD EPYC).", "LAK single point with a core hole, and its absorption at that density, in VASP, 2 runs (167 to 168 atoms): 2,487 to 2,632 s each on 16 vCPUs (AMD EPYC, Intel Xeon).", "LAK ground state, with core levels and field gradients, in VASP, 2 runs (167 to 168 atoms): 1,006 to 1,090 s each on 16 vCPUs (AMD EPYC)."]}